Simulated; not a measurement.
{"formula": "K3NiPd2O6", "space_group": "C2/m", "property": "refractive index and optical absorption", "method": {"name": "r²SCAN+U by independent particles, moved to HSE06's gap, without excitons, local fields, phonons or spin–orbit coupling", "program": "dft", "known_error": "Our tests don't cover a spectrum that fails its checks."}, "notes": ["Coordinates of k are in the reciprocal axes of the conventional cell.", "The remaining notes are on the crystal's structure and ground state.", "In our tests on oxides of divalent Mn or Ni, the gap in r²SCAN with a U was mostly too narrow, by up to 1.8 eV.", "r²SCAN+U can choose the wrong magnetic order, or give one to a crystal that really has none."], "caution": "Some of these results are doubtful; see the notes after them.", "structure": {"cell": {"a": 5.437, "b": 9.739, "c": 6.077, "beta": 107.27}, "sites": [["K", "2a", 0, 0, 0], ["K", "4g", 0, 0.3358, 0], ["Ni", "2d", 0, 0.5, 0.5], ["Pd", "4h", 0, 0.1675, 0.5], ["O", "4i", 0.2187, 0, 0.6707], ["O", "8j", 0.2328, 0.3325, 0.6749]], "relaxed_in": "r²SCAN+U (U = 2.4 eV on Ni)", "starting_structure": "a calculated one from the Alexandria database"}, "values": {"refractive_index_at_589_nm": null, "onset_of_direct_absorption_at_1_per_μm_eV": null}, "ground_state": {"method": "r²SCAN+U", "program": "dft", "energy_above_hull_meV_per_atom": 57, "magnetic_order": "ferromagnetic", "kind_of_order_is_decided_in_this_method": false}, "notes_on_the_results": {"notes": ["Those differ slightly, which adds to the error of any difference between the runs, and can by itself fail a check.", "The unshifted direct gap is under 0.15 eV. The dipoles grow as one over that gap, and a shift doesn't shrink them, so the absorption near the edge can be far too high. So none of the figures in these notes is given as a value.", "Optical spectrum by independent particles, in the DFT code with r²SCAN+U, without excitons, local fields, phonons or spin–orbit coupling. Every transition is moved up by 0.62 eV, which makes the least direct gap 0.71 eV, as in HSE06. That is also its band gap.", "The transition across r²SCAN+U's least direct gap, at the zone-boundary point k = (0.5, 0.5, 0), is weak: its Kane energy 2|p|²/m is 0.15 eV, as a mean over polarisations. The first one at that point whose mean Kane energy is 1 eV or more lies 2.92 eV higher. But absorption is strong just above that gap, from transitions at other k-points, so this one doesn't describe the edge, which is given no Kane energy.", "Averaged over polarisations, absorption reaches 1 per μm (10⁴ cm⁻¹) at 0.71 eV, which is at the band gap of 0.71 eV, and 10 per μm at 0.74 eV. At 589 nm (2.10 eV) it is under 0.01 per μm.", "Some polarisation reaches 1 per μm at 0.71 eV, and at 0.84 eV all of them do, a spread of 0.14 eV. The first polarisation lies along b and the last nearly perpendicular to the ab plane, 90° apart.", "Up to 8 eV, the mean ε₂, smoothed by 0.1 eV, has peaks of 14 at 0.9 eV and 8.4 at 3.8 eV.", "With the ions held, the mean permittivity is 10.92 in the static limit, for a long-wave index of 3.30 and a birefringence of 2.216. At 589 nm the mean refractive index is 2.36 (2.18 along b, 2.27 perpendicular to the ab plane and 2.61 along a), with a birefringence of 0.432. That photon's energy lies above the direct gap, so the index there is the real part of a complex one, and can change fast with the wavelength. The mean index rises by 0.6372 from 656 to 486 nm, for an Abbe number of 2.1, which doesn't count, since the crystal absorbs at or near those wavelengths.", "Sunlight (AM1.5G) offers 60.2 mA/cm² above the band gap of 0.71 eV, of which a film 500 nm thick on a mirror, with no reflection at its front, absorbs 48.5. With only the radiative loss of a perfect absorber with that gap, the film's efficiency would be 19.1%.", "The shift exceeds the gap that it corrects, so the strength of the absorption near the edge is uncertain. In a magnet one shift for all transitions is crude, and those within an ion's own shell, which colour many such crystals, are missing.", "HSE06 can hold up moments and open a false gap in a compound of a 4d or 5d metal that is really a metal, as many ruthenates and molybdates are.", "The remaining notes are on the crystal's structure and ground state.", "The magnetic order is undecided, since the lowest states are too close to rank with confidence."]}, "run_times": {"this_property": ["HSE06 single point with band energies, 3 runs (12 atoms, 48 k-points, spin-polarised): from 49 s to 54 s (both of those: bands at 5 k-points) on 16 vCPUs (Intel Xeon), summing to 2.5 min.", "PBEsol+U single point, 5 runs (12 atoms, 3×3×3 k-mesh, spin-polarised): 8 to 17 s each on 4 vCPUs (Intel Xeon), summing to 53 s.", "PBEsol+U search for the lowest filling of the orbitals (12 atoms, 3×3×3 k-mesh, spin-polarised, light settings): 48 s on 4 vCPUs (Intel Xeon).", "PBEsol+U single point (12 atoms, 3×3×3 k-mesh, spin-polarised): 22 s on 4 vCPUs (Intel Xeon).", "r²SCAN+U single point with independent-particle optics (12 atoms, 648 k-points, 110 bands, k·p interpolation between the k-points, spin-polarised): 79 s on 16 vCPUs (Intel Xeon).", "r²SCAN+U single point with independent-particle optics (12 atoms, 648 k-points, 1 k-point for the optics, 30 empty bands, spin-polarised): 1.8 min on 16 vCPUs (Intel Xeon).", "Together these used 99 vCPU-minutes."]}}